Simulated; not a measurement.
{"formula": "Rh3Sn", "space_group": "Pm-3m", "property": "relaxed structure and formation energy", "method": {"name": "r²SCAN", "program": "dft", "known_error": "On alloys and other crystals with few anions or none in our tests, it missed measured formation enthalpies by 0.05 eV per atom and volumes by 1.5% on average. Its competing phases and elements may have used any of our builds. Put on one zero, their energies agreed within 0.13 meV per atom in nine of ten, but about one magnetic run in fifty ended in another state."}, "notes": ["A learned potential took the relaxation's first steps, and DFT finished it. No distortion of lower symmetry was looked for, except any that an order of spins or orbitals brings, so the crystal may be unstable against one.", "The values with spin–orbit coupling rest on a further run, with no atom moved. All the others leave it out.", "The hull is built from a list of measured and predicted phases of these elements, in the same method. Most of those were relaxed by a learned potential and then loosely by DFT, which in a few left the potential's cell as it was.", "In our tests the cohesive energies of 22 transition metals missed by 0.4 eV per atom on average, and a compound carries its elements' errors in proportion.", "The states at the Fermi level are averaged over about 0.1 eV.", "The formation energy is relative to fcc Rh and grey Sn.", "r²SCAN puts grey tin, the reference for Sn, about 0.1 eV per atom too far below white tin, the metal (against the real difference in Mehl et al., arXiv:2010.07168). So a metal's formation energy can be about 0.1 eV too high for each Sn atom, as our fit to measured intermetallics also finds, with a wide scatter. That changes its energy above the hull only where elemental Sn is a competing phase."], "caution": "Some of these results are doubtful; see the notes after them.", "values": {"formation_energy_eV_per_atom": -0.245, "energy_above_hull_meV_per_atom": 44, "cohesive_energy_eV_per_atom": 5.14, "band_gap_eV": 0.0, "states_at_fermi_level_per_eV_per_atom": 0.89, "unenhanced_sommerfeld_coefficient_mJ_per_K2_per_mol_of_atoms": 2.09, "density_g_per_cm3": 11.75, "volume_Å3_per_atom": 15.1, "magnetic_order": "none", "formation_energy_with_spin_orbit_eV_per_atom": -0.24, "band_gap_with_spin_orbit_eV": 0.0, "states_at_fermi_level_with_spin_orbit_per_eV_per_atom": 0.9, "dimensions_of_bonding": 3, "is_polar": false, "nearest_neighbours_Å": {"Rh–Rh": 2.77, "Rh–Sn": 2.77}, "neighbours": {"Rh": "8 Rh at 2.77 Å and 4 Sn at 2.77 Å [cuboctahedron]", "Sn": "12 Rh at 2.77 Å [cuboctahedron]"}, "shortest_distances_of_other_pairs_Å": {"Sn–Sn": 3.92}, "lowest_mixture_of_other_formulas": [{"formula": "Rh2Sn", "space_group": "Pnma", "share_of_atoms": 0.75, "formation_energy_eV_per_atom": -0.373, "structure_is_from": "the Materials Project"}, {"formula": "Rh", "share_of_atoms": 0.25}], "energy_above_that_mixture_meV_per_atom": 35}, "structure": {"cell": {"a": 3.924}, "sites": [["Rh", "3c", 0, 0.5, 0.5], ["Sn", "1a", 0, 0, 0]], "relaxed_in": "r²SCAN", "before_relaxation": {"source": "a calculated one from the Open Quantum Materials Database", "space_group": "Pm-3m", "cell": {"a": 3.962}, "sites": [["Rh", "3c", 0, 0.5, 0.5], ["Sn", "1a", 0, 0, 0]]}}, "notes_on_the_results": {"notes": ["The crystal lies 44 meV per atom above another structure of this formula, one from our own calculations in space group I4/mmm. That structure has a formation energy of −0.289 eV per atom and 15.1 Å³ per atom, and is listed with 8 atoms in its primitive cell. On its own mesh of k-points, that structure's gap is zero in r²SCAN.", "No lower state came from starting with parallel or opposed spins."]}, "run_times": {"relaxation_and_ground_state": ["The learned potential PET-MAD, first guess at the structure, which DFT may not use (4 atoms): 10 s on 4 vCPUs (AMD EPYC).", "r²SCAN single point, 11 runs: from 2 s (4 atoms, 128 k-points, spin-polarised) to 8 s (8 atoms, 432 k-points, spin-polarised, light settings) on 4 vCPUs (AMD EPYC), summing to 46 s.", "r²SCAN relaxation, 2 runs (4 atoms): 3 s (686 k-points, 5 steps) and 8 s (3,456 k-points, 4 steps) on 4 vCPUs (AMD EPYC).", "r²SCAN single point with band energies (4 atoms, 686 k-points, bands at 140 k-points): 4 s on 4 vCPUs (AMD EPYC).", "r²SCAN single point with density of states (4 atoms, 2,916 k-points): 5 s on 4 vCPUs (AMD EPYC).", "r²SCAN+SOC single point with density of states (4 atoms, 2,916 k-points): 15 s on 16 vCPUs (Intel Xeon).", "Together these used 9.1 vCPU-minutes."]}}